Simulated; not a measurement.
{"formula": "KNaPaF6", "space_group": "P-3", "property": "effective masses", "method": {"name": "r²SCAN without spin–orbit coupling or phonons, as the bare bands' conductivity masses, averaged over each edge's carriers at 300 K", "program": "The DFT code and BoltzTraP2 26.3.1"}, "notes": ["A carrier's mass is the harmonic mean over directions.", "The distance to the next band is the least at one k-point, among the states within 0.1 eV of the edge.", "The moments are held in their order, which a real crystal may have lost at 300 K. Another order, even of nearly the same energy, can halve or double a heavy mass.", "Values are capped at 50 mₑ. A heavier mass is only rough, and the interpolation's noise can make it far too light.", "In reality an actinide's 5f bands are much changed by spin–orbit coupling and by correlation, which are left out, so the figures for any edge that is made of them are only a rough guide.", "Coordinates of k are in the reciprocal axes of the conventional cell.", "The remaining notes are on the crystal's structure and ground state.", "Few compounds of Pa have been made, so a missing competing phase is likelier than usual.", "A partly filled 5f shell has several states in r²SCAN, and a calculation can end in one that is up to 0.1 eV per atom above the lowest, with another gap and another ranking of the magnetic orders.", "r²SCAN puts the filled 5f levels of protactinium too high and the empty ones too low, so the real gap may be much wider than r²SCAN's, as it was by 1.5 to 2 eV in our tests of three dioxides.", "With spin–orbit coupling a gap in r²SCAN is usually too narrow, so it needn't be nearer the real one than the gap without.", "r²SCAN can choose the wrong magnetic order, or give one to a crystal that really has none."], "caution": "Some of these results are doubtful; see the notes after them.", "values": {"electron_mass_mₑ": "over 50", "electron_masses_by_direction_mₑ": {"in the ab plane": "over 50", "along c": "over 50"}, "electron_density_of_states_mass_mₑ": 40, "effective_density_of_conduction_states_at_300_K_per_cm3": 6.3e+21, "conduction_bottom_at": "A", "distance_to_the_next_conduction_band_of_its_spin_eV": 0.11, "hole_mass_mₑ": "over 50", "hole_masses_by_direction_mₑ": {"in the ab plane": "over 50", "along c": "over 50"}, "hole_density_of_states_mass_mₑ": 38, "effective_density_of_valence_states_at_300_K_per_cm3": 5.9e+21, "valence_top_at": "near k = (0.67, −0.33, 0.07)", "distance_to_the_next_valence_band_of_its_spin_eV": "over 3"}, "structure": {"cell": {"a": 6.248, "c": 7.808}, "sites": [["K", "2d", "1/3", "2/3", 0.1136], ["Na", "2c", 0, 0, 0.2743], ["Pa", "2d", "1/3", "2/3", 0.6261], ["F", "6g", 0.077, 0.389, 0.4018], ["F", "6g", 0.1102, 0.3815, 0.824]], "relaxed_in": "r²SCAN", "starting_structure": "a guess, made by putting other elements into another crystal's structure, and relaxing or resizing it with learned potentials"}, "ground_state": {"method": "r²SCAN", "program": "dft", "energy_above_hull_meV_per_atom": 0, "magnetic_order": "antiferromagnetic"}, "notes_on_the_results": {"notes": ["The conduction band comes within 0.02 eV of its bottom at a point near k = (0.33, 0.33, 0.44) too.", "Electrons, whose edge lies at A: 9700 mₑ in the ab plane and 1700 along c, with a harmonic mean of 3800. Their band comes within 0.02 eV of that edge at a point near k = (0.33, 0.33, 0.44), where the gap counts as direct. Their density-of-states mass, with all bands and valleys, is 39.7 mₑ. At the edge's own wavevector, the next band of its spin lies 0.14 eV higher. Among the states within 0.1 eV of the edge, that vertical distance falls to about 0.11 eV.", "The valence band comes within 0.02 eV of its top at a point near k = (0.33, 0.33, 0.44) too.", "Holes, whose edge lies at a point near k = (0.67, −0.33, 0.07): 400 mₑ in the ab plane and 23000 along c, with a harmonic mean of 590. Their band comes within 0.02 eV of that edge at a point near k = (0.33, 0.33, 0.44), where the gap counts as direct. Their density-of-states mass, with all bands and valleys, is 38.2 mₑ. At the edge's own wavevector, the next band of its spin lies 5.29 eV lower. Among the states within 0.1 eV of the edge, that vertical distance falls to about 5.23 eV.", "HSE06 puts the conduction bottom at L, so the electrons' masses may differ from these.", "HSE06 puts the valence top at L, so the holes' masses may differ from these.", "The gap of these bands, 1.13 eV, is well under HSE06's, 3.42, so their edges may be other states than the real ones, or have other shapes.", "The remaining notes are on the crystal's structure and ground state.", "The ground state's moments on protactinium are the spins alone, without the orbital moments that spin–orbit coupling brings. The real moments on protactinium, and their order, may be quite different, or they may vanish."], "on_the_method": {"known_error": "We have no test on magnets or on bands as narrow as its electrons' and holes', whose masses depend strongly on the functional, and whose real carriers often hop as small polarons."}}, "run_times": {"this_property": ["r²SCAN single point with band energies, 5 runs (18 atoms, 144 k-points, spin-polarised): from 31 s (bands at 44 k-points) to 2.2 min (bands at 320 k-points) on 16 vCPUs, summing to 4.8 min.", "BoltzTraP2, band interpolation and Boltzmann transport (18 atoms, 10 bands, 44 irreducible k-points): 5 s on 4 vCPUs (Intel Xeon).", "Together these used 77 vCPU-minutes."]}}